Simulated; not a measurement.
{"formula": "K2FeGeTe4", "space_group": "I-42m", "property": "Bader charges", "method": {"name": "r²SCAN+rVV10, with Bader's analysis of the density", "program": "our DFT code", "known_error": "In our tests on over 100 crystals, our DFT code's and VASP's mean charges of an element differed by 0.01 e in the median, and by about 0.3 e at most, in perchlorates, where our DFT code's match a calculation with all the electrons."}, "notes": ["A Bader charge is not an oxidation state: in a salt it's usually smaller, and in an alloy it also counts how the atoms share the space.", "Our own script averages the atoms' charges, and gives any maximum of the density on a bond between two like atoms of a non-metal or metalloid to those atoms.", "The values leave out spin–orbit coupling.", "The remaining notes are on the crystal's structure and ground state.", "r²SCAN+rVV10 can choose the wrong magnetic order, or give one to a crystal that really has none."], "caution": "The crystal's structure or ground state is in some doubt; see the notes after the results.", "values": {"mean_charges_e": {"K": 0.79, "Fe": 0.77, "Ge": 0.44, "Te": -0.7}, "mean_basin_volumes_Å3": {"K": 21.2, "Fe": 16.0, "Ge": 20.1, "Te": 43.6}}, "structure": {"cell": {"a": 8.484, "c": 7.026}, "sites": [["K", "4c", 0, 0.5, 0], ["Fe", "2a", 0, 0, 0], ["Ge", "2b", 0, 0, 0.5], ["Te", "8i", 0.1644, 0.1644, 0.2526]], "relaxed_in": "r²SCAN+rVV10", "starting_structure": "a calculated one from the Alexandria database"}, "ground_state": {"method": "r²SCAN+rVV10", "program": "our DFT code", "energy_above_hull_meV_per_atom": 20, "magnetic_order": "ferromagnetic"}, "notes_on_the_results": {"notes": ["The remaining notes are on the crystal's structure and ground state.", "A distortion to a lower symmetry shifts atoms by up to 0.02 Å, which is averaged out in the structure that is given.", "Calculated moments can open a gap as narrow as this crystal's in one that is really a metal, as r²SCAN's do in TaSe₂, though a real gap may also be wider."]}, "run_times": {"this_property": ["Our DFT code, r²SCAN+rVV10 single point with Bader charges (16 atoms, 180 k-points, spin-polarised): 2.9 min on 16 vCPUs (Intel Xeon)."]}}